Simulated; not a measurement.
{"formula": "CaPuO2(SeO3)2", "space_group": "P-1", "property": "magnetic ground state among collinear orders", "method": {"name": "r²SCAN", "program": "dft", "known_error": "On compounds of Ce, Yb and the actinides in our tests, it told rightly whether a magnet has a net moment or is an antiferromagnet in 29 of 41, and gave moments to 30 of 43 that have no magnetic order."}, "notes": ["The moments are spins alone, and a site's is that within a sphere whose radius is about 0.4 of its atom's shortest bond.", "A label such as O2 counts that element's sites, in the structure's order.", "The values with spin–orbit coupling rest on a further run, with no atom moved and the spins started along c. All the others leave it out. A small change in an actinide's spin doesn't show that the coupling matters little.", "A partly filled 5f shell has several states in r²SCAN, and a calculation can end in one that is up to 0.1 eV per atom above the lowest, with another gap and another ranking of the magnetic orders.", "The moments on plutonium are the spins alone, without the orbital moment, which opposes the spin and is usually as large or larger. The real moments on plutonium, and their order, may be quite different, or they may vanish.", "r²SCAN puts the filled 5f levels of plutonium too high and the empty ones too low, so the real gap may be much wider than r²SCAN's, as it was by 1.5 to 2 eV in our tests of three dioxides."], "caution": "Some of these results are doubtful; see the notes after them.", "values": {"magnetic_order": "ferromagnetic", "kind_of_order_is_decided_in_this_method": false, "net_moment_μB_per_formula_unit": 2.0, "magnetisation_T": 0.13, "site_moments_μB": {"Pu": 1.64, "O2": -0.11, "O6": -0.1}, "with_spin_orbit": {"sizes_of_spin_moments_μB": {"Pu": 1.52}, "net_spin_moment_μB_per_formula_unit": 1.87}, "without_it_on_the_same_k_points": {"sizes_of_spin_moments_μB": {"Pu": 1.64}, "net_spin_moment_μB_per_formula_unit": 2.0}, "list_of_orders": [{"order": "spins opposed in none of the Pu–Pu pairs at 4.20 Å, none at 5.62 Å and all at 7.34 Å", "energy_meV_per_magnetic_atom": -0.1}, {"order": "parallel spins", "energy_meV_per_magnetic_atom": 0}, {"order": "spins opposed in none of the Pu–Pu pairs at 4.20 Å, all at 5.62 Å and all at 7.34 Å", "energy_meV_per_magnetic_atom": 0.0}, {"order": "spins opposed in none of the Pu–Pu pairs at 4.20 Å, all at 5.62 Å and none at 7.34 Å", "energy_meV_per_magnetic_atom": 0.0}, {"order": "spins opposed in all of the Pu–Pu pairs at 4.20 Å, all at 5.62 Å and all at 7.34 Å", "energy_meV_per_magnetic_atom": 0.1}]}, "structure": {"cell": {"a": 5.623, "b": 6.638, "c": 11.047, "alpha": 104.3, "beta": 94.16, "gamma": 110.17}, "sites": [["Ca", "2i", 0.1668, 0.2531, 0.444], ["Pu", "2i", 0.3367, 0.7406, 0.8299], ["Se", "2i", 0.1903, 0.1904, 0.8738], ["Se", "2i", 0.2339, 0.7041, 0.3533], ["O", "2i", 0.0579, 0.5108, 0.6447], ["O", "2i", 0.0679, 0.6546, 0.902], ["O", "2i", 0.1592, 0.9736, 0.7448], ["O", "2i", 0.187, 0.911, 0.459], ["O", "2i", 0.389, 0.4147, 0.836], ["O", "2i", 0.3961, 0.1759, 0.2472], ["O", "2i", 0.3989, 0.1296, 0.967], ["O", "2i", 0.4248, 0.6201, 0.4353]], "relaxed_in": "r²SCAN", "starting_structure": "a guess, made by putting other elements into another crystal's structure, and relaxing or resizing it with learned potentials"}, "ground_state": {"method": "r²SCAN", "program": "dft", "energy_above_hull_meV_per_atom": 12}, "notes_on_the_results": {"notes": ["By their coarse meshes of k-points, the list's energies can be several meV off.", "The lowest orders that were compared lie within 1 meV per magnetic atom of each other, so in this method the crystal would order only below about 10 K, if at all, unless other pairs of spins couple more strongly.", "The magnetic order is undecided, since the lowest states are too close to rank with confidence. One of them has opposed spins and no net moment, and the values are for another.", "This is the lowest state found from 17 collinear starts. The list's distances and energies, per Pu, are from rougher runs with fewer k-points, on the structure relaxed from parallel spins. With the full k-points, and relaxed only where that promised a gain, the best other state lies within 0.1 meV per Pu of it. In the rougher runs, an opposed order at +0.3 meV per Pu has a gap in r²SCAN that is 0.07 eV wider than parallel spins'. The list leaves out further states, from +0.2 up."]}}